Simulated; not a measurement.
{"material": "amorphous Zn₅₈Sn₂₆In₁₆ oxide", "nominal_atomic_percent": {"In": 6.84, "O": 57.26, "Sn": 11.11, "Zn": 24.79}, "how_its_cells_were_made": "The learned potential PET-MAD-S 1.6 cooled 6 melts of about 100 atoms (starting temperature 3100 to 3800 K) at 67 to 84 K/ps, with its pressure corrected to DFT's, to 45% of their starting temperature, and then to 300 K in a few ps. VASP, in r²SCAN+rVV10 without spin, then relaxed each glass's atoms and volume at 0 K. Springs kept the hot anions from pairing. So fast a quench leaves more disorder than a real glass has, and the composition may really crystallise or unmix.", "cell": "Number 5 of 6. One cell's values scatter about the glass's.", "atoms_in_the_cell": {"In": 6, "O": 58, "Sn": 12, "Zn": 25}, "structure": {"method": "A learned potential's quench, last relaxed in r²SCAN+rVV10 by our DFT code.", "cubic_cell_side_angstrom": 10.769, "positions_angstrom": {"In": [[1.51, 2.14, 8.72], [7.97, 7.9, 9.81], [4.47, 3.87, 8.98], [5.42, 6.95, 4.23], [5.05, 6.32, 0.46], [1.8, 9.83, 7.65]], "O": [[5.95, 5.38, 9.39], [8.36, 9.71, 8.74], [3.67, 6.02, 4.89], [9.98, 4.77, 5.85], [0.13, 1.74, 4.27], [0.11, 9.32, 6.7], [4.6, 0.1, 1.71], [1.63, 4.45, 2.36], [9.87, 8.77, 0.02], [8.71, 3.23, 0.71], [6.68, 1.86, 2.82], [4.71, 8.69, 3.23], [8.82, 1.52, 9.07], [9.94, 0.72, 1.49], [3.21, 2.4, 9.93], [5.05, 3.34, 4.29], [0.54, 0.4, 9.45], [10.59, 9.64, 3.7], [1.62, 7.6, 3.12], [5.17, 0.55, 4.97], [1.43, 6.67, 5.97], [7.4, 6.97, 3.71], [6.01, 5.3, 6.03], [3.85, 8.05, 0.36], [4.2, 2.83, 1.67], [9.51, 7.33, 2.45], [3.08, 4.98, 7.61], [8.22, 7.16, 7.76], [6.67, 7.78, 0.73], [2.52, 9.16, 5.67], [5.35, 10.61, 9.92], [7.5, 9.88, 2.86], [2.68, 0.82, 3.81], [6.63, 4.85, 1.26], [7.69, 0.07, 0.21], [0.75, 3.59, 10.32], [0.35, 2.92, 7.27], [2.51, 1.04, 7.05], [7.86, 9.57, 5.64], [1.53, 9.71, 1.53], [5.94, 8.09, 8.65], [5.08, 8.15, 5.97], [4.46, 6.02, 2.44], [6.15, 2.57, 9.87], [9.67, 7.54, 5.15], [8.29, 4.18, 3.92], [4.9, 2.97, 7.13], [0.41, 5.7, 8.39], [3.42, 5.07, 10.47], [1.58, 1.68, 1.28], [8.28, 4.18, 8.31], [8.69, 5.94, 10.55], [2.24, 3.7, 5.39], [6.17, 0.3, 7.36], [1.05, 6.65, 0.22], [2.95, 7.88, 8.32], [2.9, 10.31, 9.32], [8.11, 2.24, 5.9]], "Sn": [[4.64, 1.46, 3.22], [0.8, 8.3, 4.99], [9.55, 10.66, 10.22], [6.96, 0.72, 9.17], [7.53, 4.2, 10.16], [0.82, 0.52, 2.84], [0.34, 7.98, 1.47], [2.43, 3.58, 0.83], [1.1, 4.82, 6.68], [4.33, 8.96, 9.45], [4.11, 4.32, 5.85], [8.61, 8.69, 3.88]], "Zn": [[10.54, 5.35, 10.27], [3.2, 8.79, 2.1], [10.43, 2.48, 0.72], [4.71, 1.39, 0.21], [5.97, 9.39, 1.74], [9.18, 2.63, 7.55], [4.18, 9.64, 4.83], [9.33, 5.65, 7.59], [6.4, 9.11, 6.97], [9.64, 3.02, 4.79], [4.46, 1.12, 6.81], [2.16, 6.4, 9.36], [1.99, 0.17, 0.08], [5.16, 4.26, 2.56], [7.68, 3.43, 2.31], [9.04, 5.86, 4.46], [3.29, 7.3, 6.46], [1.76, 1.81, 5.37], [7.99, 0.74, 1.99], [7.14, 0.63, 5.51], [2.54, 5.82, 3.24], [9.1, 8.83, 7.06], [7.88, 6.49, 1.71], [6.94, 3.7, 5.38], [6.4, 6.31, 7.65]]}}, "density": {"method": "The volume that VASP's r²SCAN+rVV10 gave after the learned potential's quench.", "known_error": "It was 4% from the measured density (root mean square) in 45 oxide glasses and dense films.", "g_per_cm3": 6.22}, "thermal_conductivity": {"method": "Calculated by the harmonic theory of Allen and Feldman, in r²SCAN+rVV10 without spin, by our plane-wave PAW DFT code. That relaxed the cell's atoms again at its volume, to 0.003 eV/Å, and found its force constants by perturbation theory, at 500 eV and Γ. They were interpolated to 4×4×4 wavevectors, with the long-ranged forces of the Born charges. A mode's diffusivity sums its couplings to the others by the heat flux, and we gave that sum's delta function a Gaussian's standard deviation of 0.98 meV, which is four spacings of the lower half of the modes. The modes have Bose–Einstein statistics, and the structure is frozen at every temperature. Anharmonicity, the long free paths of sound waves, any electrons' heat and a film's interfaces are left out.", "known_error": "It usually reads low, and it failed its check on films. For about 55 bulk oxide glasses at room temperature, it gave a median 0.8 of the measured value, and 0.65 to 1.1 for eight in ten. About a quarter of those were measured as diffusivities, which we multiplied by our own heat capacities. For 19 oxide and nitride films the median was 0.8 too, but that range was 0.5 to 1.6, and it predicted the changes between one laboratory's films no better than assuming none. In–Zn and In–Ga–Zn oxides read 0.45 to 0.75, and no oxide of Hf or Zr could be checked. Other temperatures are nearly unchecked, and the cold values can be much lower still, as Si₃N₄'s was at 100 K.", "cautions": ["Some of these results are doubtful; see the notes after them."], "at_300_k_w_per_m_k": 0.834, "along_x_y_and_z_at_300_k_w_per_m_k": [0.866, 0.831, 0.806], "by_temperature_w_per_m_k": {"100 K": 0.483, "150 K": 0.627, "200 K": 0.724, "250 K": 0.79, "300 K": 0.834, "400 K": 0.888, "500 K": 0.916, "600 K": 0.933}, "notes_on_the_results": {"cautions": ["In this cell, the Bragg reflections are near or over our limit for a glass, so there may be some crystalline order."]}}, "dielectric_response": {"method": "Perturbation theory in r²SCAN+rVV10 by our DFT code, on a shifted 2×2×2 mesh, with the ions' part from the harmonic modes at Γ. One soft mode can dominate that part in a cell.", "known_error": "These weren't themselves checked against measurements. In 356 oxide cells both constants were a median 2% above those of a method in VASP, whose static constant erred by about 25% against measured oxides. That one was 1.6 to 1.8 times too high for five of nine films with much La or Zr, and only 0.4 to 0.6 of the four highest measured constants, those of Nb₂O₅, SrTa₂O₆, LaLuO₃ and a bismuth borate.", "electronic_dielectric_constant": 4.31, "static_dielectric_constant": 15.1, "mean_born_charges_e": {"In": 3.23, "O": -2.1, "Sn": 3.98, "Zn": 2.17}}, "run_times": ["r²SCAN+rVV10 relaxation, perturbation theory with a field and Allen–Feldman sums in our DFT code (101 atoms): 689 s on 16 vCPUs (AMD EPYC)."]}